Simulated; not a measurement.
{"formula": "La2ZrRh4Sb3", "space_group": "P-4m2", "property": "electric field gradients and quadrupole couplings", "method": {"name": "r²SCAN", "program": "dft", "known_error": "In our tests on 74 crystals, none a known magnet or with a U, 83 quadrupole couplings lay typically 10% from the measured ones, but small ones can be far off, and in four salts with nearly degenerate d orbitals Fe's Mössbauer splittings were mostly 1.6 to 3 times too large."}, "notes": ["The gradients are for atoms at rest. Vzz is the tensor's principal value of largest size. A coupling is the size of eQVzz/h, for the isotope's tabulated quadrupole moment Q (Stone, IAEA, INDC(NDS)-0833, 2021). A site's number counts its element's sites in the structure's order.", "Spin–orbit coupling is left out, which can move the gradients at and beside Sb. In our tests it moved some heavy elements' by next to nothing, and Bi's in Bi₂Se₃ by over half.", "The gradients are those of the magnetic state, whose order, uneven filling of the orbitals or slight distortion can give a site a gradient or an asymmetry that the structure's symmetry forbids. Where it makes a site's atoms differ, the largest is given. An NQR line leaves out the hyperfine field of that order, which would split it."], "caution": "Some of these results are doubtful; see the notes after them.", "values": {"sites": {"La": {"Vzz_1e21_V_per_m2": 4.65, "asymmetry": 0.5, "isotope": "139La", "quadrupole_coupling_size_MHz": 23.2, "highest_NQR_line_MHz": 4.84}, "Zr": {"Vzz_1e21_V_per_m2": 8.05, "asymmetry": 0.0, "isotope": "91Zr", "quadrupole_coupling_size_MHz": 34.3, "highest_NQR_line_MHz": 10.3}, "Rh1": {"Vzz_1e21_V_per_m2": -3.89, "asymmetry": 0.0}, "Rh2": {"Vzz_1e21_V_per_m2": -2.84, "asymmetry": 0.0}, "Rh3": {"Vzz_1e21_V_per_m2": 14.0, "asymmetry": 0.46}, "Sb1": {"Vzz_1e21_V_per_m2": 6.32, "asymmetry": 0.0, "Vzz_axis": "along c", "isotope": "121Sb", "quadrupole_coupling_size_MHz": 83.0, "highest_NQR_line_MHz": 24.9}, "Sb2": {"Vzz_1e21_V_per_m2": -4.45, "asymmetry": 0.14, "Vzz_axis": "along c (towards a neighbouring Rh)", "isotope": "121Sb", "quadrupole_coupling_size_MHz": 58.4, "highest_NQR_line_MHz": 17.5}}}, "structure": {"cell": {"a": 4.418, "c": 11.117}, "sites": [["La", "2g", 0, 0.5, 0.2613], ["Zr", "1a", 0, 0, 0], ["Rh", "1c", 0.5, 0.5, 0.5], ["Rh", "1d", 0, 0, 0.5], ["Rh", "2g", 0, 0.5, 0.8648], ["Sb", "1b", 0.5, 0.5, 0], ["Sb", "2g", 0, 0.5, 0.6313]], "relaxed_in": "r²SCAN", "starting_structure": "a calculated one from the Alexandria database"}, "ground_state": {"method": "r²SCAN", "program": "dft", "energy_above_hull_meV_per_atom": 81, "magnetic_order": "antiferromagnetic", "kind_of_order_is_decided_in_this_method": false}, "notes_on_the_results": {"notes": ["By Löwdin's projections, Sb1's p orbital along the axis of Vzz holds 1.18 electrons, and the two across it 1.23 each on average; Sb2's p orbital along the axis of Vzz holds 1.17 electrons, and the two across it 1.15 each on average. These counts move charge from anions to cations, so they compare only between sites with like neighbours, and to about 0.03 electron. In our tests an imbalance of under 0.2 electron followed the gradient poorly.", "At La, Zr, Rh1, Rh2 and Rh3, a coarser mesh of k-points may change the gradient by up to a quarter, or by 0.04 × 10²¹ V/m² where it is small.", "The remaining notes are on the crystal's structure and ground state.", "The magnetic order is undecided, since the lowest states are too close to rank with confidence. DFT often gives a metal weak moments that the real one lacks, so this one's may not be real."]}, "run_times": {"this_property": ["r²SCAN single point with electric field gradients, 2 runs (20 atoms, spin-polarised): 98 s (256 k-points) and 2.6 min (400 k-points) on 16 vCPUs (AMD EPYC).", "r²SCAN single point (20 atoms, 256 k-points, spin-polarised): 2.6 min on 16 vCPUs (AMD EPYC).", "Together these used 1.8 vCPU-hours."]}}